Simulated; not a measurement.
{"formula": "LaRh2Pt", "space_group": "R-3m", "property": "orbital make-up of the electronic states", "method": {"name": "r²SCAN, with Löwdin's projections of the states", "program": "our DFT code", "known_error": "In our tests on 61 crystals, our DFT code and VASP agreed within 0.05 eV on a centre and 1 point on a share nine times in ten, but another choice of orbitals often changes a share by 10 to 60% of itself, and typically moves a centre by 0.1 eV, or by 0.3 for an early metal's d and 0.7 for a metal's p."}, "notes": ["Our DFT code projects the states on free atoms' orbitals, made orthogonal by Löwdin's method, and our own script averages over energy, so counts and shares are approximate.", "A shell's centre is the mean energy of the middle 80% of its filled states, over all its element's atoms, and its marks are the means around their 10% and 90% points. Its count includes its share of the bonds, so a formally empty shell has one too.", "Energies are from the Fermi level, and states are counted down to −12 eV, or −17 for La 5d. A shell may have gaps between its marks, so its centre is a mean and needn't be a level. Weight in a distant band can pull a mark far out, and the centre too.", "Densities of states are of both spins, and are converged to about 5%, except beside narrow peaks and in dips. Those at the Fermi level are averaged over about 0.1 eV, so beside a steep edge they take in its tail.", "The rest of the states lies in shells that aren't named, such as most elements' outer s, or in no orbital, as between the atoms. Most metals' empty p shells aren't projected on, so their neighbours' counts and shares take in part of that weight.", "The d shell of La is wide enough to take in part of the neighbours' states, so its weight in the filled states and at the Fermi level can be too high.", "The f shell of La is empty in the free atom, so its count is mixed in from other states, and its weight in the filled states and at the Fermi level depends much on the projection.", "These states are calculated without spin–orbit coupling, which would split Pt 5d."], "values": {"filled_shells": {"La 5d": {"electrons_per_atom": 2.1, "centre_eV": -2.71, "lower_mark_eV": -5.1, "upper_mark_eV": -0.8}, "La 4f": {"electrons_per_atom": 0.2, "centre_eV": -1.89, "lower_mark_eV": -4.2, "upper_mark_eV": -0.4}, "Rh 4d": {"electrons_per_atom": 8.2, "centre_eV": -2.35, "lower_mark_eV": -4.6, "upper_mark_eV": -0.6}, "Pt 5d": {"electrons_per_atom": 8.9, "centre_eV": -3.31, "lower_mark_eV": -5.0, "upper_mark_eV": -1.1}}, "states_at_the_fermi_level_per_eV_per_atom": 0.48, "mean_states_per_eV_per_atom_in_ranges_from_the_fermi_level": {"−1.5 to 0 eV": 1.36, "−0.3 to 0 eV": 0.72, "0 to 0.3 eV": 0.45, "0 to 1.5 eV": 0.58}, "shares_at_the_fermi_level_percent": {"Rh 4d": 63, "Pt 5d": 15, "La 5d": 10, "La 4f": 2, "the rest": 10}, "states_at_the_fermi_level_per_eV_per_atom_of_its_element": {"La 5d": 0.19, "La 4f": 0.039, "Rh 4d": 0.6, "Pt 5d": 0.29}}, "structure": {"cell": {"a": 5.373, "c": 26.576}, "sites": [["La", "3a", 0, 0, 0], ["La", "6c", 0, 0, 0.1375], ["Rh", "18h", 0.1659, 0.8341, 0.2513], ["Pt", "3b", 0, 0, 0.5], ["Pt", "6c", 0, 0, 0.3327]], "relaxed_in": "r²SCAN", "starting_structure": "a calculated one from the Open Quantum Materials Database"}, "ground_state": {"method": "r²SCAN", "program": "our DFT code", "energy_above_hull_meV_per_atom": 0, "magnetic_order": "none"}, "notes_on_the_results": {"notes": ["Within 1.5 eV of the Fermi level the density of states, per eV and atom and averaged over about 0.1 eV, is highest (1.92) at the lower end of that range. Within 1.5 eV of the Fermi level it is lowest (0.35) at +1.30 eV."]}, "run_times": {"this_property": ["Our DFT code, r²SCAN single point with density of states (12 atoms, 8×8×8 k-mesh, 14×14×14 k-mesh for the density of states): 48 s on 16 vCPUs (AMD EPYC)."]}}